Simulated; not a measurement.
{"formula": "SrYSi4N7", "space_group": "P6_3mc", "property": "Seebeck coefficient against doping and temperature", "of": {"carriers": "holes"}, "method": {"name": "Boltzmann equation at a constant relaxation time, on r²SCAN's bands with spin–orbit coupling", "program": "The DFT code and BoltzTraP2 26.3.1", "known_error": "In our only tests with gaps over 1 eV in r²SCAN, on three oxides and TiCoSb, whose gaps reach 2.2 eV, it fell short of all 14 measured coefficients, typically by a third. Our checks add no k-points between the lines that a note describes, so a value can occasionally be off by several times what they show, above all where many bands cross near an edge, as in a supercell."}, "notes": ["Each mass is that of one parabolic band with as many holes and the same conductivity or Seebeck coefficient.", "The values without an axis are for grains of all orientations side by side.", "While one sign of carrier conducts, the coefficient depends on how the relaxation time changes with energy, and not on its length. The second set of values has scattering in proportion to the density of states, which in doped crystals missed measurements by more, nearly always falling short, and sometimes had the wrong sign.", "The highest power factor is sought among the dopings of 10¹⁷ to 10²¹ per cm³ that give the coefficient the carriers' own sign, and leave the Fermi level within 0.5 eV of the gap.", "Doping only moves the Fermi level in the static crystal's bands, which is crude at 10²¹ per cm³. Phonon drag and polarons are left out, and whether the crystal can be so doped or so heated isn't calculated.", "The remaining notes are on the crystal's structure and ground state.", "The gap in r²SCAN is typically 20 to 30% too narrow, by our tests."], "values": {"net_doping_per_cm3": [1e+18, 1e+19, 1e+20, 1e+21], "seebeck_coefficient_microvolt_per_K": {"300 K": [689, 490, 294, 109], "600 K": [748, 550, 352, 154], "900 K": [777, 578, 380, 180]}, "seebeck_coefficient_with_scattering_by_density_of_states_microvolt_per_K": {"300 K": [654, 456, 264, null], "600 K": [741, 542, 345, 154], "900 K": [777, 578, 380, 184]}, "seebeck_coefficient_by_axis_microvolt_per_K": {"a": {"300 K": [654, 455, 259, 77], "600 K": [722, 523, 325, 135], "900 K": [772, 574, 376, 188]}, "c": {"300 K": [698, 500, 304, null], "600 K": [754, 556, 357, 157], "900 K": [778, 579, 380, 178]}}, "conductivity_over_relaxation_time_1e18_per_ohm_m_s": {"300 K": [0.015, 0.15, 1.5, 13], "600 K": [0.013, 0.13, 1.2, 12], "900 K": [0.011, 0.11, 1.1, 10]}, "conductivity_over_relaxation_time_by_axis_1e18_per_ohm_m_s": {"a": {"300 K": [0.0049, 0.049, 0.47, 3.1], "600 K": [0.0032, 0.032, 0.31, 2.5], "900 K": [0.0026, 0.026, 0.26, 2.3]}, "c": {"300 K": [0.034, 0.34, 3.4, 33], "600 K": [0.031, 0.31, 3.1, 30], "900 K": [0.028, 0.28, 2.8, 27]}}, "fermi_level_below_the_valence_band_top_eV": {"300 K": [-0.15, -0.09, -0.02, 0.06], "600 K": [-0.34, -0.22, -0.1, 0.04], "900 K": [-0.55, -0.38, -0.19, 0.01]}, "conductivity_mass_in_electron_masses": {"300 K": [1.9, 1.9, 1.9, 2.2], "600 K": [2.2, 2.2, 2.3, 2.4], "900 K": [2.5, 2.5, 2.5, 2.7]}, "seebeck_mass_in_electron_masses": {"300 K": [4.5, 4.5, 4.5, 4.0], "600 K": [3.6, 3.6, 3.6, 3.2], "900 K": [3.0, 3.0, 3.0, 2.7]}, "highest_power_factor_over_relaxation_time_1e10_W_per_m_K2_s": {"300 K": 18, "600 K": 28, "900 K": 34}, "doping_at_that_power_factor_per_cm3": {"300 K": 5e+20, "600 K": 7e+20, "900 K": 9e+20}, "seebeck_coefficient_at_that_power_factor_microvolt_per_K": {"300 K": 169, "600 K": 183, "900 K": 186}, "gap_of_these_bands_eV": 3.44}, "structure": {"cell": {"a": 6.017, "c": 9.812}, "sites": [["Sr", "2b", "1/3", "2/3", 0], ["Y", "2b", "1/3", "2/3", 0.3696], ["Si", "2a", 0, 0, 0.4463], ["Si", "6c", 0.1738, 0.8262, 0.6791], ["N", "2a", 0, 0, 0.2556], ["N", "6c", 0.1527, 0.8473, 0.5065], ["N", "6c", 0.4882, 0.5118, 0.7309]], "relaxed_in": "r²SCAN", "starting_structure": "a calculated one from the Materials Project"}, "ground_state": {"method": "r²SCAN", "program": "dft", "energy_above_hull_meV_per_atom": 0, "magnetic_order": "none"}, "notes_on_the_results": {"notes": ["The bands have a gap of 3.44 eV, against a gap of 3.43 eV without spin–orbit coupling.", "Within 0.3 eV of their top, the valence bands have maxima at M (3 valleys), at Γ (one valley, 0.14 eV lower) and at a point near k = (0.1, 0, 0) (one valley, 0.24 eV lower). Here k is in the reciprocal axes of the conventional cell. Valleys with a barrier of under 15 meV between them count as one. Where two bands cross, the interpolation can make the crossing look like a valley.", "The sums count the calculated bands' states within 1.2 eV of the band edges, with BoltzTraP2's limit on the Fermi function's argument (fd._FD_XMAX) set to 60. For the second set, our script finds the mean squared velocity at each energy in bins of 0.005 meV, on up to eight randomly shifted k-meshes.", "BoltzTraP2 interpolated the bands from 171 k-points that symmetry leaves distinct, and misses further points near the edges by about 1 meV. The crystal's lattice planes lie up to 9.8 Å apart, so each k-point near a band edge was put on a line of 16 across the zone, at right angles to those planes. As a check, the sums were repeated with lines of half as many, and with a Fourier series that is smoother from one line to the next, each time with other random shifts. That changes the given tables of Seebeck coefficients and conductivities by 5% or less, with a coefficient's size taken as at least 86 μV/K and at most 500. Any that it changes by over 5%, or doesn't give, is null, as is an axis's coefficient wherever its conductivity is. So is any mass or power factor that rests on one, or itself changes by over 10%, or whose best doping isn't settled."]}, "run_times": {"this_property": ["r²SCAN+SOC single point with band energies, 4 runs (26 atoms, 48 k-points): from 23 s (bands at 6 k-points) to 3.1 min (bands at 93 k-points) on 16 vCPUs, summing to 6.0 min.", "BoltzTraP2, band interpolation and Boltzmann transport, 3 runs (26 atoms, 32 bands): from 19 s to 28 s (both of those: 171 irreducible k-points) on 4 vCPUs (AMD EPYC), summing to 69 s.", "BoltzTraP2, band interpolation and search for valleys (26 atoms, 32 bands, 84 irreducible k-points): 3 s on 4 vCPUs (AMD EPYC).", "Together these used 1.7 vCPU-hours."]}}